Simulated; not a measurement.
{"material": "amorphous Hf₂La₂O₇ on Si₃Ge", "family": "amorphous insulators on silicon, germanium and other cubic channels", "design": {"channel": "Si3Ge", "host": "Hf", "guest": "La", "share": 0.5, "nitrogen": 0}, "what": "one cell of amorphous Hf₂La₂O₇", "formula": "Hf18La18O63", "method": "Quenched from the melt with the learned potential PET-MAD, which also gave the vibrations, and relaxed with its cell in r²SCAN (our DFT code). The gap with vibrations is from one snapshot, so its difference from the gap at rest is noisy. A gap is at Γ. It passes over one filled level for every 20 anions, and up to as many empty ones that are spread over fewer than ten atoms. The optical permittivity is from r²SCAN in VASP.", "check_against_measurements": {"summary": "This method failed its check, against internal photoemission from one group on 12 channels and photoemission from seven groups on silicon. Between channels, a change in the insulator's conduction edge over the channel's valence edge was 0.68 eV off (root mean square), where 0.5 was allowed and predicting no change gives 0.70. A change of insulator was 0.69 eV off for electrons, against 0.64, and 0.87 for holes, against 0.92. Without silica, both were about twice as far off as predicting no change. Against internal photoemission, the conduction edges of insulators other than silica lay 0.5 eV too low on silicon, on average, and 0.5 eV too high on germanium. Barriers for holes were 0.7 eV too high on average, and Al₂O₃'s and HfO₂'s on silicon 0.9 to 2.3 eV too high. Nine of the alloy channels weren't compared, SiGe among them. The channel's gap, which the barrier for electrons subtracts, is unchecked, as are the density, the permittivity and the bonds.", "properties": {}}, "caveats": ["By our own rule, a cell is partly crystallised if its cations' strongest Bragg peak is over half a perfect crystal's. Glassy ones have 0.15 to 0.4 of it, and some lie between.", "The hybrid's gaps of these glasses can miss those of real films by about 2 eV either way. Silica's is 9.9 eV against a measured 8.9 (Afanas'ev and Stesmans, 2000)."], "quench_ps": 13.8, "partly_crystallised": true, "density_g_cm3": 7.406, "optical_permittivity_zz": 4.053, "gap_ev": {"r2scan": 4.274, "hse06": 5.352, "dielectric_dependent_pbe0": 6.068, "dielectric_dependent_pbe0_with_vibrations": 5.652}, "cations": {"Hf": {"anions_around": 5.889, "median_bond_angstrom": 2.08}, "La": {"anions_around": 7.222, "median_bond_angstrom": 2.493}}, "largest_force_left_ev_angstrom": 0.038, "structure_from_learned_potential": {"lattice_angstrom": [[11.485, 0.0, 0.0], [0.0, 11.485, 0.0], [0.0, 0.0, 11.485]], "sites_fractional": [["O", 0.1312, 0.0699, 0.9553], ["Hf", 0.7515, 0.5244, 0.1637], ["Hf", 0.7255, 0.6929, 0.603], ["Hf", 0.7766, 0.7774, 0.1811], ["O", 0.219, 0.2762, 0.4712], ["O", 0.5193, 0.2303, 0.9605], ["O", 0.3438, 0.8293, 0.7368], ["Hf", 0.5681, 0.253, 0.2636], ["Hf", 0.718, 0.6117, 0.8806], ["La", 0.1805, 0.8449, 0.4693], ["O", 0.8712, 0.16, 0.0456], ["O", 0.0933, 0.8671, 0.6714], ["Hf", 0.0947, 0.0852, 0.1287], ["La", 0.5701, 0.4392, 0.5757], ["O", 0.0351, 0.3752, 0.8134], ["O", 0.0922, 0.6656, 0.1207], ["O", 0.777, 0.9211, 0.2861], ["O", 0.3464, 0.6987, 0.5157], ["La", 0.2389, 0.321, 0.2598], ["O", 0.6219, 0.4044, 0.1752], ["La", 0.5034, 0.6829, 0.36], ["Hf", 0.0856, 0.7985, 0.0124], ["O", 0.8643, 0.8109, 0.6003], ["O", 0.2496, 0.8346, 0.9682], ["O", 0.4183, 0.9584, 0.1079], ["La", 0.7075, 0.1613, 0.6853], ["O", 0.8674, 0.6528, 0.2535], ["La", 0.9448, 0.5294, 0.4131], ["O", 0.758, 0.2118, 0.2669], ["Hf", 0.879, 0.4146, 0.6996], ["O", 0.4912, 0.1012, 0.3325], ["O", 0.1336, 0.6291, 0.3807], ["La", 0.2244, 0.9877, 0.7886], ["O", 0.66, 0.6004, 0.4715], ["O", 0.0315, 0.3527, 0.3259], ["O", 0.2679, 0.8151, 0.2769], ["O", 0.543, 0.8623, 0.9503], ["Hf", 0.2641, 0.557, 0.4942], ["O", 0.7235, 0.779, 0.7963], ["O", 0.8192, 0.0701, 0.5411], ["O", 0.9568, 0.8246, 0.897], ["O", 0.3559, 0.4655, 0.6129], ["La", 0.6469, 0.9747, 0.4375], ["O", 0.871, 0.4172, 0.0749], ["O", 0.8226, 0.4321, 0.2928], ["O", 0.6406, 0.586, 0.7181], ["Hf", 0.8003, 0.0615, 0.1768], ["O", 0.8657, 0.5439, 0.8327], ["O", 0.0362, 0.981, 0.4672], ["Hf", 0.9474, 0.9683, 0.6176], ["O", 0.1277, 0.6423, 0.8825], ["O", 0.3964, 0.6659, 0.1554], ["La", 0.1778, 0.3502, 0.6706], ["O", 0.0361, 0.9201, 0.1239], ["O", 0.3282, 0.387, 0.8702], ["O", 0.5327, 0.3096, 0.4222], ["O", 0.2337, 0.4844, 0.1254], ["O", 0.6336, 0.1132, 0.1215], ["O", 0.3096, 0.9938, 0.4497], ["Hf", 0.9168, 0.2993, 0.2075], ["O", 0.7802, 0.919, 0.0618], ["O", 0.643, 0.6722, 0.2073], ["O", 0.7471, 0.3491, 0.6081], ["O", 0.4127, 0.0568, 0.86], ["O", 0.815, 0.2851, 0.8161], ["La", 0.438, 0.4671, 0.0514], ["La", 0.7095, 0.289, 0.988], ["La", 0.3085, 0.6343, 0.7711], ["La", 0.528, 0.8927, 0.7353], ["O", 0.8713, 0.0182, 0.7796], ["Hf", 0.4063, 0.7881, 0.0288], ["La", 0.3974, 0.169, 0.5192], ["O", 0.4197, 0.2997, 0.1835], ["Hf", 0.2313, 0.6391, 0.2281], ["O", 0.3342, 0.5243, 0.3359], ["Hf", 0.5301, 0.0404, 0.9935], ["O", 0.9921, 0.366, 0.5752], ["Hf", 0.4115, 0.2412, 0.8228], ["O", 0.7883, 0.6734, 0.0325], ["O", 0.5218, 0.274, 0.6984], ["Hf", 0.3701, 0.9733, 0.2809], ["O", 0.509, 0.8708, 0.3257], ["O", 0.5509, 0.0496, 0.6032], ["O", 0.6623, 0.0354, 0.8677], ["O", 0.6425, 0.489, 0.9731], ["O", 0.0482, 0.122, 0.6698], ["O", 0.9628, 0.123, 0.2512], ["La", 0.0221, 0.1846, 0.4626], ["O", 0.1445, 0.5769, 0.6278], ["O", 0.6099, 0.8153, 0.5591], ["O", 0.2895, 0.1788, 0.7087], ["La", 0.9875, 0.1784, 0.8638], ["La", 0.9989, 0.6918, 0.7287], ["Hf", 0.7955, 0.9073, 0.8891], ["O", 0.0763, 0.2718, 0.1065], ["O", 0.4293, 0.6456, 0.9259], ["O", 0.2335, 0.0957, 0.2273], ["O", 0.8702, 0.5732, 0.6042], ["La", 0.0681, 0.4813, 0.996]]}, "structure_after_r2scan": {"lattice_angstrom": [[11.866, 0.313, -0.117], [0.313, 10.954, -0.139], [-0.117, -0.139, 11.605]], "sites_fractional": [["O", 0.099, 0.0119, 0.9646], ["Hf", 0.7499, 0.5119, 0.1569], ["Hf", 0.7427, 0.6944, 0.6219], ["Hf", 0.7809, 0.7774, 0.1639], ["O", 0.241, 0.3369, 0.4646], ["O", 0.4955, 0.2388, 0.9792], ["O", 0.3352, 0.8491, 0.7012], ["Hf", 0.5695, 0.2547, 0.2822], ["Hf", 0.6297, 0.6487, 0.8801], ["La", 0.2103, 0.8511, 0.495], ["O", 0.8423, 0.194, 0.0598], ["O", 0.101, 0.8578, 0.6786], ["Hf", 0.0932, 0.0576, 0.1372], ["La", 0.5781, 0.4481, 0.6066], ["O", 0.0117, 0.4107, 0.7908], ["O", 0.1246, 0.6625, 0.1018], ["O", 0.7698, 0.917, 0.277], ["O", 0.3573, 0.6781, 0.5233], ["La", 0.244, 0.3057, 0.2591], ["O", 0.6281, 0.3898, 0.1779], ["La", 0.5135, 0.6659, 0.3711], ["Hf", 0.1008, 0.8041, 0.9949], ["O", 0.8797, 0.8069, 0.6211], ["O", 0.2666, 0.8345, 0.9557], ["O", 0.4346, 0.952, 0.1145], ["La", 0.707, 0.1437, 0.703], ["O", 0.8753, 0.6408, 0.2229], ["La", 0.9604, 0.5318, 0.394], ["O", 0.7291, 0.1624, 0.3281], ["Hf", 0.8614, 0.4125, 0.6856], ["O", 0.4856, 0.1054, 0.3386], ["O", 0.1468, 0.6215, 0.3815], ["La", 0.227, 0.9974, 0.7949], ["O", 0.6632, 0.5903, 0.4969], ["O", 0.0532, 0.378, 0.2856], ["O", 0.2764, 0.816, 0.2967], ["O", 0.538, 0.8482, 0.9343], ["Hf", 0.2782, 0.5236, 0.4885], ["O", 0.7102, 0.7876, 0.7812], ["O", 0.8157, 0.0544, 0.5571], ["O", 0.9576, 0.7971, 0.8982], ["O", 0.3766, 0.4494, 0.625], ["La", 0.6481, 0.9787, 0.4304], ["O", 0.8808, 0.437, 0.0583], ["O", 0.8323, 0.4051, 0.2808], ["O", 0.5363, 0.6543, 0.7244], ["Hf", 0.7882, 0.0729, 0.1802], ["O", 0.7376, 0.5451, 0.7487], ["O", 0.034, 0.0089, 0.4912], ["Hf", 0.9614, 0.9689, 0.6366], ["O", 0.1526, 0.6471, 0.8721], ["O", 0.3954, 0.6674, 0.1542], ["La", 0.1472, 0.3295, 0.653], ["O", 0.06, 0.8885, 0.1469], ["O", 0.3055, 0.394, 0.887], ["O", 0.5333, 0.3284, 0.4352], ["O", 0.2502, 0.4695, 0.1333], ["O", 0.6299, 0.1195, 0.1245], ["O", 0.3135, 0.0111, 0.4503], ["Hf", 0.9437, 0.313, 0.1686], ["O", 0.8194, 0.9339, 0.0646], ["O", 0.6552, 0.6691, 0.2047], ["O", 0.7531, 0.3164, 0.5924], ["O", 0.4099, 0.0654, 0.8651], ["O", 0.8142, 0.2886, 0.8134], ["La", 0.4414, 0.4585, 0.0736], ["La", 0.6858, 0.2942, 0.9672], ["La", 0.3373, 0.632, 0.75], ["La", 0.5215, 0.8901, 0.7147], ["O", 0.8706, 0.0148, 0.7947], ["Hf", 0.411, 0.7865, 0.0284], ["La", 0.4027, 0.1896, 0.5195], ["O", 0.4248, 0.2987, 0.1998], ["Hf", 0.2395, 0.6432, 0.2345], ["O", 0.3523, 0.5273, 0.3316], ["Hf", 0.5274, 0.043, 0.9956], ["O", 0.9754, 0.3471, 0.5528], ["Hf", 0.4071, 0.2555, 0.8276], ["O", 0.7462, 0.7291, 0.9943], ["O", 0.5507, 0.2982, 0.7606], ["Hf", 0.3744, 0.9694, 0.2887], ["O", 0.5084, 0.8619, 0.3375], ["O", 0.5497, 0.0677, 0.6017], ["O", 0.6627, 0.0367, 0.8881], ["O", 0.6538, 0.5049, 0.9898], ["O", 0.0608, 0.1203, 0.7179], ["O", 0.9561, 0.1293, 0.238], ["La", 0.9049, 0.1862, 0.4435], ["O", 0.1604, 0.5567, 0.6175], ["O", 0.6343, 0.8236, 0.5567], ["O", 0.3013, 0.1888, 0.7015], ["La", 0.9742, 0.1843, 0.8853], ["La", 0.0199, 0.6716, 0.7217], ["Hf", 0.8013, 0.8876, 0.8961], ["O", 0.0799, 0.2492, 0.0709], ["O", 0.4584, 0.6304, 0.9324], ["O", 0.2366, 0.0827, 0.2167], ["O", 0.8858, 0.5698, 0.5908], ["La", 0.1238, 0.4797, 0.98]]}, "run_times": ["r²SCAN and HSE06 on the channel's crystal in our DFT code (8 atoms): 120 s on 16 vCPUs (Intel Xeon).", "melt, quench and vibrations of the glass with PET-MAD, 6 runs (99 atoms): 818 to 2,254 s each on 4 vCPUs (AMD EPYC, Intel Xeon).", "r²SCAN relaxation of the glass in our DFT code, 6 runs (99 atoms): 129 to 934 s each on 16 vCPUs (AMD EPYC, Intel Xeon).", "levels of the glass in our DFT code, once with HSE06 and twice with dielectric-dependent PBE0, 6 runs (99 atoms): 466 to 1,230 s each on 16 vCPUs (AMD EPYC, Intel Xeon).", "melt and quench of the insulator on the channel with PET-MAD, 10 runs (214 atoms): 707 to 1,330 s each on 16 vCPUs (AMD EPYC, Intel Xeon).", "r²SCAN relaxation of the stack in our DFT code, 10 runs (214 atoms): 300 to 635 s each on 16 vCPUs (AMD EPYC, Intel Xeon)."]}